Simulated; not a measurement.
{"material": "amorphous La₂Hf₂O₇", "defect": "interstitial F", "method": "These results are calculated by density functional theory, in the hybrid HSE06 unless a key names another functional. The film is modelled by 6 periodic cells, with no surface, which were chosen from 8 for a low energy and a wide gap. First the learned potential PET-MAD-S 1.6 quenched them from the melt at about 80 K/ps, with springs to keep hot anions from pairing. r²SCAN then aged each by keeping whichever of over 100 local disturbances lowered it, and r²SCAN+rVV10 relaxed it to zero stress. Plain r²SCAN then relaxed its atoms once more. Each site is a random hollow of a cell. The film only relaxes about the defect, and isn't melted or annealed with it, so an impurity that was there during growth may be bonded otherwise. The search can move the defect by a bond or more, and to another place at each charge. Our plane-wave PAW DFT code relaxed each charge at fixed volume and spin, first in r²SCAN (500 eV) from distorted starts and from the neighbouring charges' structures, and then in HSE06 (450 eV) from the best of those, at Γ. Spin–orbit coupling and zero-point motion are left out. Charged cells have Kumagai and Oba's correction, and vertical levels that of Gake et al., both in our own code, with the film's dielectric constants from perturbation theory in r²SCAN, at Γ in one to three of its cells.", "known_error": "In our tests, mostly on vacancies, H and main-group guests in oxides and nitrides, a site's thermodynamic level in HSE06 moved by 0.05 eV in VASP at the same structures (root mean square), by 0.2 in a cell four times as large, and by 0.2 with 60% more starts, which moved a mean of six sites by 0.1. Most hardly moved, and a few by 1 eV or more. Those starts moved HSE06's vertical levels by 0.4 eV, and formation energies in both HSE06 and r²SCAN by 0.2, apart from two sites in Si₃N₄. Where we compared them, HSE06's gaps of such cells lay from about 1.5 eV under measured ones (SiO₂ and AlN) to about 1 over (Nb₂O₅), so whether a level near an edge is in a real film's gap isn't settled.", "check_against_measurements": "In HSE06, eleven vertical levels in amorphous oxides were 0.9 eV from measured absorption, photoemission and detrapping energies (root mean square), which misses our bar of 0.6, though an absorption also has the attraction that these leave out. The error in a change was 1.2 eV, against 2.1 for predicting none. HSE06's thermodynamic levels in two silicate glasses failed against redox potentials in melts: under 80% of pairs were in order, and changes were worse than predicting none. A melt compensates each charge and these cells don't, and the errors follow the defect's charge, by about 1 eV for each unit.", "definitions": "A level is the Fermi level at which two relaxed charges are equal in energy, whatever barrier lies between them. A vertical level keeps the atoms of its first charge, and has no attraction between electron and hole. Each method's edges are its own highest filled and lowest empty levels of the same cell with nothing added. They can be tail states, and they and the film's own traps can lie on the miscoordinated atoms that a fast quench leaves. U is the level at which a charge gains an electron less that at which it loses one. It is given only at sites where every carrier is on or beside the defect, so its mean needn't be the difference of the mean levels. A carrier counts as spread if under about half of it lies in a sphere of 15 atoms' volume. So small a cell can't hold a shallow, hydrogen-like state. A state with no unpaired electron is spin-restricted. Each method has its own state of each charge, which is the lowest that it found, except that one with a spread carrier has to be 0.7 eV lower to count, and one with a carrier trapped elsewhere 0.5 eV. Charges that weren't tried can be lower, as the film itself can trap further carriers. A bond is any contact within 0.45 Å of the covalent radii's sum that no third atom bridges at over 80°. Formation energies have the Fermi level at the method's own valence edge, and exchange atoms with F₂ molecules. They leave out what the glass itself gained, where undoing the defect shows a gain. An atom's spin or share is that in its Voronoi cell.", "charges_tried": ["0", "−1"], "site": "4 of 6", "place_angstrom": [0.27, 1.67, 7.95], "the_host_cells_atoms_by_number_of_bonds_in_r2scan": {"Hf": {"5": 1, "6": 17, "7": 2}, "La": {"6": 4, "7": 8, "8": 8}, "O": {"3": 20, "4": 45, "5": 5}}, "structure_before_relaxing_made_from_the_r2scan_host": {"lattice_angstrom": [[12.115, -0.033, -0.214], [-0.045, 11.335, 0.431], [-0.214, 0.438, 11.78]], "positions_angstrom": {"Hf1": [11.78, 10.47, 8.44], "Hf2": [11.48, 3.93, 7.73], "Hf3": [9.58, 3.86, 5.01], "Hf4": [0.79, 9.04, 11.22], "Hf5": [2.85, 4.09, 6.02], "Hf6": [7.45, 6.61, 6.14], "Hf7": [3.9, 0.92, 6.34], "Hf8": [0.33, 4.53, 2.94], "Hf9": [9.49, 1.21, 7.01], "Hf10": [3.72, 2.42, 3.08], "Hf11": [0.78, 6.91, 5.06], "Hf12": [2.95, 10.09, 8.84], "Hf13": [5.0, 4.72, 8.55], "Hf14": [10.8, 7.06, 7.2], "Hf15": [3.25, 10.85, 0.73], "Hf16": [1.59, 2.28, 0.96], "Hf17": [5.7, 8.06, 9.37], "Hf18": [6.61, 2.56, 7.28], "Hf19": [8.45, 10.87, 1.61], "Hf20": [7.06, 6.31, 0.39], "La21": [6.86, 10.0, 6.96], "La22": [9.32, 9.34, 10.6], "La23": [10.02, 10.01, 4.84], "La24": [6.19, 8.54, 3.3], "La25": [4.07, 7.78, 6.28], "La26": [6.25, 0.02, 9.93], "La27": [6.33, 4.81, 3.33], "La28": [10.46, 1.84, 10.33], "La29": [0.29, 1.5, 4.88], "La30": [9.88, 6.97, 2.95], "La31": [3.67, 7.39, 0.85], "La32": [7.24, 1.2, 3.9], "La33": [8.31, 4.99, 9.38], "La34": [9.49, 2.85, 1.51], "La35": [5.47, 3.1, 11.91], "La36": [1.91, 6.31, 9.0], "La37": [11.8, 10.57, 1.74], "La38": [2.81, 10.19, 4.06], "La39": [11.21, 5.88, 11.34], "La40": [2.29, 2.3, 9.07], "O41": [7.58, 1.0, 8.11], "O42": [5.24, 6.16, 1.79], "O43": [2.29, 2.12, 6.02], "O44": [8.21, 2.67, 5.99], "O45": [6.75, 4.71, 7.19], "O46": [4.05, 3.92, 4.35], "O47": [6.97, 4.8, 12.55], "O48": [9.63, 3.07, 8.34], "O49": [9.87, 9.27, 2.55], "O50": [8.52, 11.35, 6.06], "O51": [7.59, 1.73, 12.24], "O52": [6.16, 7.61, 7.41], "O53": [1.59, 9.38, 1.24], "O54": [10.88, 2.55, 6.19], "O55": [3.54, 2.99, 1.12], "O56": [4.48, 3.05, 7.15], "O57": [9.78, 11.3, 12.07], "O58": [3.11, 10.34, 6.75], "O59": [7.2, 10.55, 3.19], "O60": [10.81, 5.15, 6.13], "O61": [11.02, 7.76, 5.17], "O62": [11.36, 5.74, 8.77], "O63": [7.73, 6.93, 2.14], "O64": [3.67, 7.91, 8.76], "O65": [8.89, 6.51, 7.61], "O66": [11.16, 8.19, 11.64], "O67": [5.08, 9.94, 8.79], "O68": [8.05, 8.41, 5.41], "O69": [10.08, 0.16, 8.59], "O70": [0.92, 4.24, 1.02], "O71": [11.79, 10.57, 10.49], "O72": [5.17, 9.45, 5.15], "O73": [1.14, 8.99, 9.14], "O74": [6.03, 5.98, 9.76], "O75": [3.68, 5.57, 7.15], "O76": [4.15, 9.44, 2.09], "O77": [1.37, 4.11, 7.54], "O78": [9.55, 0.65, 2.72], "O79": [3.93, 0.82, 4.26], "O80": [6.22, 3.16, 9.29], "O81": [11.11, 11.31, 6.64], "O82": [1.38, 11.53, 8.6], "O83": [5.44, 8.06, 11.37], "O84": [8.5, 6.93, 11.04], "O85": [0.31, 10.76, 4.24], "O86": [9.7, 4.05, 11.02], "O87": [10.61, 5.0, 1.75], "O88": [2.54, 0.59, 1.94], "O89": [2.93, 9.93, 10.95], "O90": [0.16, 6.55, 3.17], "O91": [1.44, 4.99, 4.81], "O92": [0.82, 7.02, 7.06], "O93": [1.57, 7.12, 11.24], "O94": [8.52, 5.58, 4.7], "O95": [7.6, 9.7, 0.21], "O96": [7.38, 9.25, 9.27], "O97": [3.92, 0.7, 8.39], "O98": [11.09, 3.34, 3.69], "O99": [11.78, 1.6, 0.8], "O100": [5.69, 2.5, 2.6], "O101": [1.88, 1.43, 11.23], "O102": [4.89, 11.77, 0.14], "O103": [10.6, 8.78, 8.16], "O104": [5.83, 6.6, 4.84], "O105": [2.37, 7.94, 4.63], "O106": [1.59, 2.78, 3.08], "O107": [3.48, 4.38, 9.75], "O108": [12.21, 2.99, 9.39], "O109": [5.9, 1.05, 6.05], "O110": [8.31, 3.3, 3.45], "F111": [0.27, 1.67, 7.95]}}, "gap_in_hse06_ev": 5.4, "gap_in_r2scan_ev": 4.3, "levels": [{"charges": "0/−1", "above_valence_edge_in_hse06_ev": 0.86, "below_conduction_edge_in_hse06_ev": 4.54, "above_valence_edge_in_r2scan_ev": 0.2, "notes_on_hse06": ["Here the spin changes on the atoms beside the F, and hardly on the F itself."]}], "vertical_levels": [{"from_charge": "0", "to_charge": "−1", "above_valence_edge_in_hse06_ev": 2.78, "below_conduction_edge_in_hse06_ev": 2.63}], "gained_by_the_glass_itself_in_hse06_ev": 0.05, "gained_by_the_glass_itself_in_r2scan_ev": 0.13, "states_in_hse06": [{"charge": "0", "unpaired_electrons": 1, "carriers": "on or beside the defect", "lowest_of_the_charges_tried_at_fermi_levels": "below 0.86 eV", "formation_energy_in_hse06_ev": -2.37, "formation_energy_in_r2scan_ev": -2.7, "bonds_of_the_added_F": "Hf at 2.18, La at 2.43, La at 2.45 Å", "atoms_with_most_spin": [{"atom": "O82", "spin": 0.54, "from_the_added_atom_angstrom": 2.5, "bonds": "Hf at 2.04, Hf at 2.10, La at 2.75 Å"}, {"atom": "O73", "spin": 0.43, "from_the_added_atom_angstrom": 4.4, "bonds": "Hf at 2.17, Hf at 2.18, Hf at 2.18, La at 3.10 Å"}], "unpaired_electrons_tried_in_either_method": [1], "starts": {"HSE06": 1, "r²SCAN": 22}, "largest_force_ev_per_angstrom": 0.023, "relaxed_positions_of_atoms_that_moved_over_0.15_angstrom": {"Hf1": [11.61, 10.46, 8.42], "Hf2": [11.47, 3.95, 7.48], "Hf3": [9.52, 3.9, 4.86], "Hf11": [0.61, 6.95, 5.19], "Hf12": [3.09, 10.02, 8.92], "Hf16": [1.68, 2.56, 0.69], "Hf20": [7.01, 6.13, 0.35], "La23": [9.9, 9.94, 4.74], "La26": [6.35, 0.12, 9.86], "La28": [10.93, 1.9, 10.24], "La30": [10.01, 7.03, 1.91], "La32": [7.35, 1.23, 3.76], "La33": [8.39, 4.8, 9.52], "La34": [9.67, 2.74, 1.43], "La35": [5.55, 3.04, 12.12], "La36": [1.99, 6.17, 8.99], "La37": [11.9, 10.85, 1.77], "La39": [11.62, 5.62, 11.21], "O42": [5.26, 5.74, 1.53], "O43": [2.17, 2.11, 6.19], "O47": [7.23, 4.64, 11.96], "O49": [10.0, 9.38, 2.25], "O51": [7.39, 1.73, 12.93], "O54": [10.77, 2.58, 6.01], "O57": [9.77, 12.09, 12.25], "O58": [3.23, 10.28, 6.86], "O59": [7.53, 10.37, 3.36], "O61": [10.99, 7.94, 5.48], "O62": [11.29, 5.59, 8.73], "O63": [7.67, 6.72, 2.14], "O66": [11.22, 8.02, 11.72], "O67": [5.17, 9.99, 8.96], "O70": [1.31, 4.57, 1.24], "O71": [11.59, 10.48, 10.58], "O73": [1.12, 9.14, 9.16], "O77": [1.38, 4.17, 7.68], "O78": [9.79, 0.63, 2.86], "O79": [3.62, 0.81, 4.34], "O82": [1.39, 11.23, 8.81], "O84": [8.57, 7.09, 11.31], "O86": [9.91, 3.88, 10.95], "O87": [10.82, 4.89, 1.5], "O88": [2.71, 0.58, 1.91], "O90": [-0.14, 6.55, 3.37], "O92": [0.76, 6.98, 7.21], "O94": [8.36, 5.52, 4.79], "O95": [7.81, 9.9, 0.09], "O99": [11.99, 1.84, 0.95], "O100": [5.63, 2.52, 2.76], "O103": [10.58, 8.72, 8.42], "O105": [2.2, 7.97, 4.74], "O108": [12.89, 3.64, 10.44], "O110": [8.32, 3.35, 3.3], "F111": [0.08, 2.04, 8.37]}}, {"charge": "−1", "unpaired_electrons": 0, "lowest_of_the_charges_tried_at_fermi_levels": "above 0.86 eV", "formation_energy_in_hse06_ev": -1.5, "formation_energy_in_r2scan_ev": -2.49, "correction_included_in_hse06_ev": 0.0, "bonds_of_the_added_F": "Hf at 2.14, La at 2.41, La at 2.43 Å", "unpaired_electrons_tried_in_either_method": [0], "starts": {"HSE06": 1, "r²SCAN": 14}, "largest_force_ev_per_angstrom": 0.023, "relaxed_positions_of_atoms_that_moved_over_0.15_angstrom": {"Hf2": [11.44, 4.0, 7.47], "Hf3": [9.5, 3.9, 4.86], "Hf11": [0.6, 6.97, 5.14], "Hf16": [1.67, 2.55, 0.67], "Hf20": [6.98, 6.16, 0.34], "La22": [9.32, 9.28, 10.44], "La23": [9.91, 9.96, 4.74], "La28": [10.88, 1.92, 10.23], "La30": [10.01, 7.06, 1.85], "La32": [7.34, 1.23, 3.76], "La33": [8.35, 4.83, 9.5], "La34": [9.66, 2.73, 1.44], "La35": [5.55, 3.02, 12.1], "La37": [11.92, 10.84, 1.74], "La39": [11.61, 5.59, 11.2], "O42": [5.25, 5.79, 1.57], "O43": [2.19, 2.15, 6.15], "O47": [7.18, 4.66, 11.97], "O49": [10.01, 9.39, 2.25], "O51": [7.39, 1.74, 12.93], "O54": [10.75, 2.59, 6.01], "O57": [9.78, 12.08, 12.26], "O59": [7.52, 10.37, 3.34], "O61": [10.98, 7.95, 5.44], "O63": [7.67, 6.75, 2.13], "O66": [11.19, 8.02, 11.65], "O70": [1.29, 4.55, 1.23], "O71": [11.66, 10.51, 10.57], "O78": [9.77, 0.64, 2.88], "O79": [3.68, 0.82, 4.33], "O84": [8.53, 7.12, 11.28], "O86": [9.86, 3.9, 10.95], "O87": [10.8, 4.89, 1.49], "O90": [-0.14, 6.56, 3.32], "O94": [8.32, 5.5, 4.79], "O95": [7.82, 9.93, 0.05], "O99": [11.98, 1.83, 0.96], "O100": [5.63, 2.52, 2.75], "O103": [10.58, 8.78, 8.36], "O105": [2.21, 7.98, 4.71], "O108": [12.84, 3.62, 10.44], "O110": [8.31, 3.35, 3.3], "F111": [0.0, 2.12, 8.38]}}]}